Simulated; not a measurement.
{"formula": "InSe", "space_group": "R3m", "property": "core-level shift in X-ray photoemission", "of": {"line": "Se 3d", "reference": "2H-NbSe₂, in space group 194"}, "method": {"name": "r²SCAN without spin–orbit coupling, with a core electron taken out of one atom in a supercell of 64 atoms, and the valence electrons relaxed (ΔSCF). Our own script subtracts the reference crystal's result", "program": "VASP 6.6.1, with our DFT code and pydefect 0.10.1 for a charged supercell's images", "known_error": "In our tests on 31 lines of mostly covalent crystals with a gap and no oxygen or halogen, it missed the measured shifts by 0.3 eV on average, usually too high, and by about 0.9 in diamond, AlN and ZnS, while in ionic oxides most shifts were about 1 eV too high."}, "notes": ["The hole leaves the supercell charged. The screening part includes a correction of +0.23 eV for its periodic images, with the electrons' permittivity of 7.0 to 7.3 that our DFT code gives in r²SCAN.", "Counted from the valence band's top, as the known error's measurements of such crystals are too, a shift tells as much of that top as of the atom's charge. Counted from the Fermi level, as most spectra are, the line would lie higher by up to that top's real distance from the conduction band. The top is r²SCAN's, whose error differs between kinds of state, so a small shift between two crystals with unlike tops may be the functional's.", "The sites of Se are numbered as the structure lists them, and a value without a site is the mean over its atoms.", "A positive shift is a higher binding energy than the reference's. The initial-state part is from the level's depth in the ground state, and the screening part is positive where the hole is screened less well than in the reference. Satellites, vibrations and surfaces are left out.", "The level's depth is from the crystal's own cell, and the screening part from two runs of the supercell with the same settings, with the hole and without. There the hole's atom is a species of its own, and the others may have softer PAW files.", "The reference was calculated at its measured structure."], "caution": "The crystal's structure or ground state is in some doubt; see the notes after the results.", "structure": {"cell": {"a": 4.019, "c": 25.252}, "sites": [["In", "3a", 0, 0, 0], ["In", "3a", 0, 0, 0.1103], ["Se", "3a", 0, 0, 0.2832], ["Se", "3a", 0, 0, 0.4938]], "relaxed_in": "r²SCAN+rVV10", "starting_structure": "a calculated one from the Materials Project"}, "values": {"binding_energy_from_the_valence_band_top_eV": 53.82, "binding_energy_shift_eV": 0.72, "initial_state_part_eV": 0.23, "screening_part_eV": 0.49, "binding_energy_from_the_valence_band_top_by_site_eV": {"Se1": 53.82, "Se2": 53.81}, "binding_energy_shift_by_site_eV": {"Se1": 0.72, "Se2": 0.71}, "initial_state_part_by_site_eV": {"Se1": 0.23, "Se2": 0.23}, "screening_part_by_site_eV": {"Se1": 0.49, "Se2": 0.49}, "counted_from": "the valence band's top", "reference_counted_from": "the Fermi level"}, "ground_state": {"method": "r²SCAN+rVV10", "program": "our DFT code", "energy_above_hull_meV_per_atom": 0, "magnetic_order": "none"}, "notes_on_the_results": {"notes": ["The remaining notes are on the crystal's structure and ground state.", "At its size, the gap in r²SCAN+rVV10 is typically 20 to 40% too narrow, by our tests, and can be under half the real one."]}, "run_times": {"this_property": ["Our DFT code, r²SCAN DFPT permittivity and Born charges with their ground state (4 atoms, 338 k-points, further k-points of its own for the field's response): 17 s on 16 vCPUs (AMD EPYC).", "pydefect, image-charge correction: 2 s on 4 vCPUs (AMD EPYC).", "Its runs, timed or not, include those on its reference."]}}